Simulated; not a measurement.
{"material": "amorphous Zn₁₆Te₈₄ oxide", "family": "optical oxide films and glasses", "design": {"base": "Te", "second": "Zn", "second_percent": 16, "third": null, "third_percent": 0, "fourth": null, "fourth_percent": 0}, "nominal_atomic_percent": {"O": 64.79, "Te": 29.58, "Zn": 5.63}, "method": "The learned potential PET-MAD-S 1.6 cooled 6 melts of about 100 atoms (starting temperature 2800 to 3100 K) at 62 to 68 K/ps, with its pressure corrected to DFT's, to 45% of their starting temperature, and then to 300 K in a few ps. r²SCAN+rVV10 then relaxed each glass's atoms and volume at 0 K. Springs kept the hot anions from pairing. So fast a quench leaves more disorder than a real glass has, and the composition may really crystallise or unmix. VASP then calculated the cells in r²SCAN+rVV10 at one k-point, without spin. A cell counts as relaxed if no force is over 0.15 eV/Å. A learned potential proposes how the ions follow a strain or a field, and directions in which it slides are pinned. That can leave one cell's modulus a fifth too high. The moduli are Voigt's averages, an upper bound. Neighbours are counted within 1.32 times the cation's usual distance to its three nearest anions, and their means are over the cations. The mean bond length averages each kind of bond's median. The formation energy is from the elements' crystals and molecules, whose runs had their own cutoff and k-meshes, with no correction. The electrons' responses are plain r²SCAN's. The spectrum is of independent electrons on a finer mesh, with the empty bands raised by HSE06's shift. Tauc's line is fitted where α is 30,000 to 200,000 per cm, and no gap is given where it ends well below the cells' lowest transitions. The index is at 633 nm, from ε∞ in a finite field, with that spectrum's dispersion.", "check_against_measurements": {"summary": "Against measurements on dense films and bulk glasses of oxides and oxynitrides, this method's mean error, and its root-mean-square error in a change, were: density 1% low and 5% (45 cases); Young's modulus 18% low and 21% (29 cases); index 1% high and 3% (34 cases); dielectric constant κ 3% low and 37% (76 cases); Tauc gap 13% low and 23% (31 cases, and 1 with no value). Over amorphous materials of all sorts, they were 1% high and 2% for 50 bond lengths, and 1% high and 13% for 53 coordination numbers. No formation energy or thermal conductivity was compared.", "properties": {"density": {"bar": "met", "least_change_taken_as_resolved": "12%"}, "Young's modulus": {"bar": "missed, with an error in a change of 21% (23% among films), against a bar of 11% and 64% for predicting no change", "least_change_taken_as_resolved": "26%"}, "refractive index": {"bar": "missed, with an error in a change of 4.1% among films, against a bar of 3.5% and 19% for predicting no change", "least_change_taken_as_resolved": "7%"}, "dielectric constant κ": {"bar": "missed, with an error in a change of 37% (45% among films), against a bar of 15% and 90% for predicting no change", "least_change_taken_as_resolved": "57%"}, "Tauc gap": {"bar": "missed, with an error in a change of 23%, against a bar of 9% and 39% for predicting no change", "least_change_taken_as_resolved": "26%"}, "mean bond length": {"bar": "missed, with an error in a change of 2.7% among films, against a bar of 2% and 22% for predicting no change", "least_change_taken_as_resolved": "4%"}, "mean coordination number": {"bar": "missed, with an error in a change of 13% (15% among films), against a bar of 10% and 69% for predicting no change", "least_change_taken_as_resolved": "17%"}}}, "density_g_per_cm3": {"mean": 5.509, "standard_error": 0.039, "cells": 6}, "youngs_modulus_gpa": {"mean": 41.943, "standard_error": 2.286, "cells": 6}, "refractive_index": {"mean": 2.152, "standard_error": 0.015, "cells": 4}, "static_dielectric_constant": {"mean": 21.44, "standard_error": 1.584, "cells": 4}, "tauc_gap_ev": {"mean": 3.739, "standard_error": 0.043, "cells": 4}, "mean_coordination": {"mean": 4.118, "standard_error": 0.035, "cells": 6}, "mean_bond_length_angstrom": {"mean": 1.97, "standard_error": 0.004, "cells": 6}, "formation_energy_ev_per_atom": {"mean": -1.148, "standard_error": 0.005, "cells": 6}, "reuss_lower_bound_on_youngs_modulus_gpa": 34.149, "neighbours": {"O": {"Te": {"number": 1.831, "median_distance_angstrom": 1.963}, "Zn": {"number": 0.408, "median_distance_angstrom": 2.004}}, "Te": {"O": {"number": 4.011, "median_distance_angstrom": 1.963}}, "Zn": {"O": {"number": 4.676, "median_distance_angstrom": 2.004}}}, "spectrum": {"note": "Near and below the gap it includes the defect states that so fast a quench leaves.", "photon_energy_ev": [2.7, 3.2, 3.7, 4.2, 4.7, 5.2, 5.7, 6.2, 6.7], "epsilon_2": [0.0, 0.0, 0.025, 0.592, 2.202, 3.665, 5.07, 5.557, 5.598]}, "notes_on_the_results": {"remarks": ["HSE06's highest filled and lowest empty levels at Γ, which may be a defect's, lie 3.84, 3.80, 3.61, 3.91 eV apart in the cells. It puts the six levels on each side of the gap 0.88 eV further apart, on average, than r²SCAN does.", "Tauc's line is fitted to the cells' mean r²SCAN spectrum of independent electrons, raised by that much, where α is 30,000 to 200,000 cm⁻¹. α first reaches 10,000 cm⁻¹ at 3.90 eV and 100,000 cm⁻¹ at 4.45 eV.", "The cells' own indices are 2.127, 2.189, 2.129, 2.164, and those cells' mean density is 5.531 g/cm³."]}, "run_times": ["melt and quench on the learned potential PET-MAD-S 1.6 (with VASP's single points, to correct its pressure), 6 runs (99 to 102 atoms): 4,516 to 4,943 s each on 4 vCPUs (Intel Xeon).", "r²SCAN+rVV10 relaxation in VASP, 6 runs (99 to 102 atoms): 1,052 to 3,994 s each on 16 vCPUs (AMD EPYC, Intel Xeon).", "r²SCAN response to a field in VASP, 4 runs (99 to 102 atoms): 957 to 2,311 s each on 16 vCPUs (AMD EPYC).", "r²SCAN+rVV10 force constants in VASP, 4 runs (99 to 102 atoms): 1,146 to 1,931 s each on 16 vCPUs (AMD EPYC, Intel Xeon).", "r²SCAN+rVV10 elastic constants in VASP, 6 runs (99 to 102 atoms): 1,947 to 3,369 s each on 16 vCPUs (AMD EPYC, Intel Xeon).", "HSE06 levels in VASP, 4 runs (99 to 102 atoms): 275 to 379 s each on 16 vCPUs (AMD EPYC, Intel Xeon).", "r²SCAN optical spectrum in VASP, 4 runs (99 to 102 atoms): 675 to 1,034 s each on 16 vCPUs (AMD EPYC, Intel Xeon)."]}